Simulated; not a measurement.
{"formula": "PrAl3(BO3)4", "space_group": "C2/c", "property": "effective masses", "method": {"name": "r²SCAN without spin–orbit coupling or phonons, as the bare bands' conductivity masses, averaged over each edge's carriers at 300 K", "program": "Our DFT code and BoltzTraP2 26.3.1"}, "notes": ["A carrier's mass is the harmonic mean over directions.", "The distance to the next band is the least at one k-point, among the states within 0.1 eV of the edge.", "Real 4f levels, which are left out, can lie within the gap, and then take the place of a band edge.", "The remaining notes are on the crystal's structure and ground state.", "Pr is calculated as trivalent, with its 4f electrons held in the core, so their moment and levels are left out. Its PAW file is pslibrary's, regenerated with an added f projector that was set by agreement with VASP.", "Pr's filled 4f level can really lie above the anions' bands, and narrow the gap greatly.", "The gap in r²SCAN is usually too narrow, unless a real 4f level lies inside it."], "caution": "Some of these results are doubtful; see the notes after them.", "structure": {"cell": {"a": 7.282, "b": 9.377, "c": 11.157, "beta": 103.49}, "sites": [["Pr", "4e", 0, 0.0379, 0.25], ["Al", "4e", 0, 0.5899, 0.25], ["Al", "8f", 0.0556, 0.251, 0.5286], ["B", "8f", 0.1925, 0.3159, 0.2222], ["B", "8f", 0.2478, 0.4709, 0.9938], ["O", "8f", 0.0614, 0.2454, 0.1365], ["O", "8f", 0.0941, 0.3982, 0.9252], ["O", "8f", 0.0964, 0.0999, 0.9402], ["O", "8f", 0.1604, 0.2622, 0.7055], ["O", "8f", 0.1861, 0.4584, 0.2432], ["O", "8f", 0.2489, 0.1189, 0.4958]], "relaxed_in": "r²SCAN", "starting_structure": "a calculated one from the Materials Project"}, "values": {"electron_mass_mₑ": 1.9, "electron_masses_by_direction_mₑ": {"at 3° from c": 0.94, "along b": 2.8, "at 3° from the normal to the bc plane": 7.2}, "electron_density_of_states_mass_mₑ": 2.8, "effective_density_of_conduction_states_at_300_K_per_cm3": 1.2e+20, "conduction_bottom_at": "Γ", "distance_to_the_next_conduction_band_eV": 0.43, "hole_mass_mₑ": 4.0, "hole_masses_by_direction_mₑ": {"along b": 2.0, "along [101]": 4.7, "at 23° from [10−1]": 23}, "hole_density_of_states_mass_mₑ": 4.3, "effective_density_of_valence_states_at_300_K_per_cm3": 2.2e+20, "valence_top_at": "Γ", "distance_to_the_next_valence_band_eV": 0.0}, "ground_state": {"method": "r²SCAN", "program": "our DFT code", "energy_above_hull_meV_per_atom": 0, "magnetic_order_without_4f_moments": "none"}, "notes_on_the_results": {"on_the_method": {"known_error": "We have no test on bands as narrow as its holes', whose masses depend strongly on the functional, and whose real carriers often hop as small polarons."}}, "run_times": {"this_property": ["Our DFT code, r²SCAN single point with band energies, 6 runs (40 atoms, 30 k-points): from 11 s (bands at 42 k-points) to 45 s (bands at 320 k-points) on 16 vCPUs (AMD EPYC), summing to 2.7 min.", "BoltzTraP2, band interpolation and Boltzmann transport (40 atoms, 8 bands, 647 irreducible k-points): 23 s on 4 vCPUs (AMD EPYC).", "Together these used 45 vCPU-minutes."]}}